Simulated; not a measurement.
{"formula": "NaCl", "space_group": "Fm-3m", "property": "the electronic permittivity and Born charges in a chosen functional, on the same structure", "method": {"name": "the electrons' response, starting from the crystal as relaxed in r²SCAN", "program": "our DFT code", "settings": {"functional": "r2scan"}, "run_in": "r²SCAN", "as_run": ["Our DFT code calculated the response to a field by perturbation theory in r²SCAN, on the structure from r²SCAN."], "by_quantity": ["birefringence: r²SCAN, on the structure from r²SCAN, of the electrons alone, at long wavelengths; in size", "electronic permittivity: r²SCAN, on the structure from r²SCAN", "refractive index: r²SCAN, on the structure from r²SCAN, of the electrons alone, at long wavelengths"], "in_general": "Perturbation theory in the chosen functional, with no U, gives the electrons' response to a uniform field, with local fields and exchange and correlation. The structure and magnetic order stay the ground state's, so a difference between functionals is the electrons' alone. Against about 20 crystals' measurements, the mean permittivity in PBEsol was typically 10% high, in r²SCAN 4% high and in HSE06 2% off, more at narrow gaps. Our DFT code, or in a repeat VASP, gives the permittivity and the Born charges, and our own scripts impose the crystal's symmetry and the charges' sum rule, and take square roots for the indices."}, "notes": ["Our DFT code calculated the response to a field by perturbation theory in r²SCAN, on the structure from r²SCAN."], "structure": {"cell": {"a": 5.606}, "sites": [["Na", "4a", 0, 0, 0], ["Cl", "4b", 0.5, 0.5, 0.5]], "relaxed_in": "r²SCAN", "starting_structure": "a measured one from the Crystallography Open Database"}, "values": {"electronic_permittivity_in_r²SCAN": 2.41, "refractive_index_in_r²SCAN": 1.554, "birefringence_in_r²SCAN": 0}, "notes_on_the_results": {"notes": ["Electronic permittivity ε∞, with the ions held: 2.41. Well below the gap and above the vibrations, the mean gives a refractive index of 1.554.", "Born charges in e, as means over directions: Na +1.08, Cl −1.08."]}, "run_times": {"this_calculation": ["Our DFT code, r²SCAN single point (2 atoms, 6×6×6 k-mesh): 1 s on 4 vCPUs (Intel Xeon).", "Our DFT code, r²SCAN DFPT permittivity and Born charges with their ground state (2 atoms, 6×6×6 k-mesh): 7 s on 4 vCPUs (Intel Xeon).", "Together these used 32 vCPU-seconds."]}}